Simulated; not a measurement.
{"formula": "GeS", "space_group": "Pnma", "property": "the gap in a hybrid made for molecules, with unscreened exchange at long range", "method": {"name": "a long-range corrected hybrid, starting from the crystal as relaxed in r²SCAN+rVV10", "program": "dft", "settings": {"hybrid": "CAM-B3LYP"}, "run_in": "CAM-B3LYP", "as_run": ["The DFT code calculated the crystal as relaxed in r²SCAN+rVV10, with no atom moved, in CAM-B3LYP, which has 19% exact exchange at short range and 65% at long range, with parameters fitted to molecules."], "in_general": "CAM-B3LYP (Yanai et al., 2004) and LC-ωPBE (Vydrov and Scuseria, 2006) lack a crystal's screening. Spin–orbit coupling and zero-point motion are left out. Allowing for those, in our tests CAM-B3LYP's gaps were 1 to 3 eV too wide in semiconductors and main-group oxides, and LC-ωPBE's 4 to 5, reaching 5 and 7 with partly filled d shells. CAM-B3LYP was within about 1 eV in alkali halides and alkaline-earth fluorides. The DFT code gives the levels and the moments. Our own scripts find the band edges, taking levels between the k-mesh's points from a like hybrid of shorter range."}, "notes": ["The DFT code calculated the crystal as relaxed in r²SCAN+rVV10, with no atom moved, in CAM-B3LYP, which has 19% exact exchange at short range and 65% at long range, with parameters fitted to molecules."], "structure": {"cell": {"a": 10.574, "b": 3.604, "c": 4.424}, "sites": [["Ge", "4c", 0.1244, 0.25, 0.1302], ["S", "4c", 0.3476, 0.25, 0.9902]], "relaxed_in": "r²SCAN+rVV10", "starting_structure": "a measured one from the Crystallography Open Database"}, "values": {"band_gap_by_CAM-B3LYP_in_eV": 4.3}, "notes_on_the_results": {"notes": ["Band gap (CAM-B3LYP): 4.30 eV, direct, at Γ. r²SCAN+rVV10's own gap is 1.29 eV, and direct."]}, "run_times": {"this_calculation": ["CAM-B3LYP single point (8 atoms, 96 k-points): 30 s on 16 vCPUs (Intel Xeon).", "The DFT code, double-range-separated hybrid single point with band energies (8 atoms, 96 k-points, bands at 5 k-points): 48 s on 16 vCPUs (AMD EPYC).", "Together these used 21 vCPU-minutes."]}}